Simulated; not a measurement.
{"formula": "Ru6Al5P", "space_group": "Immm", "property": "band gap", "method": {"name": "HSE06, without phonons or spin–orbit coupling", "program": "dft", "known_error": "In our tests HSE06 closed several narrow gaps, of up to 0.3 eV, and an optical one of 0.75 eV. A zero can also be false where the real crystal has a lower symmetry."}, "structure": {"cell": {"a": 4.183, "b": 5.938, "c": 12.552}, "sites": [["Ru", "4g", 0, 0.2677, 0], ["Ru", "8l", 0, 0.2422, 0.3398], ["Al", "2b", 0, 0.5, 0.5], ["Al", "4i", 0, 0, 0.1649], ["Al", "4j", 0.5, 0, 0.3226], ["P", "2c", 0.5, 0.5, 0]], "relaxed_in": "r²SCAN", "starting_structure": "a guess, made by putting other elements into another crystal's structure, and relaxing or resizing it with learned potentials"}, "values": {"band_gap_eV": 0.0}, "ground_state": {"method": "r²SCAN", "program": "dft", "energy_above_hull_meV_per_atom": 0, "band_gap_eV": 0.0, "magnetic_order": "none"}, "run_times": {"this_property": ["HSE06 single point with band energies (12 atoms, 135 k-points, bands at 13 k-points): 59 s on 16 vCPUs (Intel Xeon)."]}}